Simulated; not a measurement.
{"formula": "Ba2NiRh", "space_group": "R3m", "property": "relaxed structure and formation energy", "method": {"name": "r²SCAN+rVV10", "program": "dft", "known_error": "On layered crystals in our tests, it missed measured formation enthalpies by 0.08 eV per atom and volumes by 1.9% on average. Its competing phases and elements may have used any of our builds. Put on one zero, their energies agreed within 0.13 meV per atom in nine of ten, but about one magnetic run in fifty ended in another state."}, "notes": ["A learned potential took the relaxation's first steps, and DFT finished it. No distortion of lower symmetry was looked for, except any that an order of spins or orbitals brings, so the crystal may be unstable against one.", "The hull is built from a list of measured and predicted phases of these elements, in the same method. Most of those were relaxed by a learned potential and then loosely by DFT, which in a few left the potential's cell as it was.", "In our tests the cohesive energies of 22 transition metals missed by 0.4 eV per atom on average, and a compound carries its elements' errors in proportion.", "The states at the Fermi level are averaged over about 0.1 eV.", "A label such as Ba1 counts that element's sites, in the structure's order.", "The formation energy is relative to bcc Ba, ferromagnetic fcc Ni and fcc Rh.", "Our list of phases has no other structure of this formula, so none was compared."], "caution": "Some of these results are doubtful; see the notes after them.", "structure": {"cell": {"a": 4.261, "c": 25.181}, "sites": [["Ba", "3a", 0, 0, 0], ["Ba", "3a", 0, 0, 0.1621], ["Ni", "3a", 0, 0, 0.4142], ["Rh", "3a", 0, 0, 0.7478]], "relaxed_in": "r²SCAN+rVV10", "before_relaxation": {"source": "a calculated one from the Open Quantum Materials Database", "space_group": "R3m", "cell": {"a": 4.35, "c": 25.603}, "sites": [["Ba", "3a", 0, 0, 0], ["Ba", "3a", 0, 0, 0.1605], ["Ni", "3a", 0, 0, 0.4135], ["Rh", "3a", 0, 0, 0.747]]}}, "values": {"formation_energy_eV_per_atom": -0.144, "energy_above_hull_meV_per_atom": 0, "cohesive_energy_eV_per_atom": 3.94, "band_gap_eV": 0.0, "states_at_fermi_level_per_eV_per_atom": 0.33, "unenhanced_sommerfeld_coefficient_mJ_per_K2_per_mol_of_atoms": 0.78, "density_g_per_cm3": 5.49, "volume_Å3_per_atom": 33.0, "magnetic_order": "ferromagnetic", "kind_of_order_is_decided_in_this_method": false, "net_moment_μB_per_formula_unit": 0.65, "dimensions_of_bonding": 2, "is_polar": true, "nearest_neighbours_Å": {"Ni–Rh": 2.46, "Ba–Ni": 3.19, "Ba–Rh": 3.19}, "neighbours": {"Ba1": "3 Ni at 3.19 Å and 3 Rh at 3.20 Å", "Ba2": "3 Rh at 3.19 Å and 3 Ni at 3.20 Å", "Ni": "3 Rh at 2.46 Å and 6 Ba (3 at 3.19 and 3 at 3.20 Å)", "Rh": "3 Ni at 2.46 Å and 6 Ba (3 at 3.19 and 3 at 3.20 Å)"}, "lowest_mixture_of_other_formulas": [{"formula": "Ba3Rh", "space_group": "C2/m", "share_of_atoms": 0.571, "formation_energy_eV_per_atom": -0.191, "structure_is_by_analogy": true}, {"formula": "Ni", "share_of_atoms": 0.25}, {"formula": "Ba2Rh3", "space_group": "Cmce", "share_of_atoms": 0.179, "formation_energy_eV_per_atom": -0.186, "structure_is_from": "OQMD"}], "energy_above_that_mixture_meV_per_atom": -2}, "notes_on_the_results": {"notes": ["In a separate calculation of its elastic constants at 0 K, a strain lowered the structure's energy, so it came out mechanically unstable. These values are for it undistorted.", "The strongest bonds, judged by their lengths, form layers, and the shortest contact between those is Ba–Ba at 4.97 Å.", "The relaxed crystal is itself among the listed phases, one from OQMD.", "The magnetic order is undecided, since a rougher run with opposed spins, which are slight within the atomic spheres, ended near or below parallel spins and wasn't followed up. DFT often gives a metal weak moments that the real one lacks, so this one's may not be real."]}, "run_times": {"relaxation_and_ground_state": ["The learned potential PET-OMat, first guess at the structure, which DFT may not use (4 atoms): 18 s on 4 vCPUs (AMD EPYC).", "r²SCAN+rVV10 single point, 5 runs: from 11 s (4 atoms, 392 k-points, light settings) to 41 s (8 atoms, 196 k-points, spin-polarised, light settings) on 4 vCPUs (AMD EPYC), summing to 1.9 min.", "r²SCAN+rVV10 single point, 2 runs (8 atoms, 196 k-points, spin-polarised, light settings): 32 to 35 s each on 16 vCPUs (AMD EPYC).", "r²SCAN+rVV10 relaxation, 3 runs (4 atoms): from 20 s (338 k-points, spin-polarised, 6 steps) to 48 s (2,048 k-points, spin-polarised, 4 steps) on 16 vCPUs (AMD EPYC), summing to 95 s.", "r²SCAN+rVV10 relaxation (4 atoms, 338 k-points, 5 steps): 31 s on 4 vCPUs (AMD EPYC).", "r²SCAN+rVV10 single point with band energies (4 atoms, 2,048 k-points, bands at 180 k-points, spin-polarised): 48 s on 16 vCPUs (AMD EPYC).", "Together these used 67 vCPU-minutes."]}}